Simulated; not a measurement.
{"formula": "Mo2C", "space_group": "P-31m", "property": "dilute substitutional solute", "of": {"solute": "Al"}, "method": {"name": "r²SCAN supercell, relaxed in a fixed cell and corrected for its strain", "program": "dft", "known_error": "In pure non-magnetic metals, plain r²SCAN missed 22 measured heats of solution by 0.13 eV on average and up to 0.5, 32 changes of volume by 0.6 Å³ and up to 3.8, with transition metals' the worst, and 18 bindings with a vacancy by 0.07 eV and up to 0.2, and all three heats at saturation were 0.3 to 0.7 eV too high; no compound was checked."}, "notes": ["One atom of Al took the place of one of Mo or C in a supercell of 72 atoms that repeats every 9.5 Å, and the atoms were relaxed in the fixed cell. Each of three unlike sites was calculated.", "An element's sites are numbered in the order in which the structure lists them."], "caution": "Some of these results are doubtful; see the notes after them.", "values": {"replaces": "Mo", "heat_of_solution_from_its_element_eV": 0.12, "chemical_potential_of_the_replaced_atom_for_that_heat_from_its_element_eV": -0.02, "heat_of_solution_at_saturation_eV": 1.08, "change_of_volume_Å3_per_solute_atom": -1.3}, "structure": {"cell": {"a": 5.214, "c": 4.756}, "sites": [["Mo", "6k", 0.3333, 0, 0.2485], ["C", "1a", 0, 0, 0], ["C", "2d", "1/3", "2/3", 0.5]], "relaxed_in": "r²SCAN", "starting_structure": "a calculated one from the Open Quantum Materials Database"}, "ground_state": {"method": "r²SCAN", "program": "dft", "energy_above_hull_meV_per_atom": 19, "magnetic_order": "none"}, "notes_on_the_results": {"notes": ["Its heat of solution on Mo is 0.12 eV, counted from fcc Al (space group Fm-3m). That is for the growth of the host that favours the solute most, with a chemical potential, counted from the element at 0 K, of −0.02 eV for Mo, in equilibrium with solid MoC from the Materials Project. The heat would be 3.35 eV on C1 and 4.22 eV on C2, in the growth that favours each. So those differences needn't be site preferences. The Al prefers the site of Mo to that of C1 by 3.28 eV where the host is grown poorest in Mo, and the site of Mo to that of C1 by 3.21 eV where it is poorest in C. At saturation the heat on Mo is 1.08 eV, with chemical potentials, counted from the elements at 0 K, of −0.96 eV for Al and −0.02 eV for Mo, in equilibrium with solid MoC from the Materials Project and solid Mo₃Al from the Materials Project. The higher the heat at saturation, the less dissolves.", "With the Al on Mo, relaxing moves the nearest atoms: 3 C by 0.03 Å inwards. The Al ends 0.12 Å off the site, and as nearest neighbours has 3 C at 2.10 Å. By the cell's stress and the host's bulk modulus, each atom of Al would shrink the crystal by 1.3 Å³, or 10% of a mean atom's volume. This state has no moments, and no run started with one on the solute.", "On C1 the Al would change the volume by +10.4 Å³, ends 1.14 Å off the site, and has 3 Mo at 2.33 Å. On C2 it would change the volume by +13.4 Å³, and has 6 Mo at 2.36 Å.", "No site between the atoms was calculated. Each cell was relaxed again after the Al had been pushed 0.3 Å off its place, so that no symmetry could hold it. That lowered the cell's energy by 1.67 eV for the lone Al on C1, and the results above are for that form. A lower form may still have been missed. Zero-point motion and the entropy of vibrations are left out.", "The remaining notes are on the crystal's structure and ground state.", "The crystal lies 19 meV per atom above another structure of this formula, one from the Materials Project in space group Pbcn."]}, "run_times": {"this_property": ["Choice of a supercell: 2 s on 16 vCPUs (AMD EPYC).", "r²SCAN single point, 2 runs (9 atoms, 1,536 k-points): 3 s each on one H100 GPU.", "r²SCAN single point, 9 runs: from 9 s (9 atoms, 1,536 k-points) to 7.8 min (72 atoms, 192 k-points) on 16 vCPUs, summing to 26 min.", "r²SCAN relaxation in a fixed cell, 10 runs (72 atoms, 3×3×3 k-mesh): from 31 s (5 steps) to 3.8 min (8 steps) on 16 vCPUs, summing to 22 min.", "Together these used 13 vCPU-hours and 5 s of an H100.", "Its runs, timed or not, include those on the perfect crystal, but not any shared ones behind its elements' energies and its competing phases."]}}